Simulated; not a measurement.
{"formula": "La2Pd3PtIn2", "space_group": "P3m1", "property": "relaxed structure and formation energy", "method": {"name": "r²SCAN", "program": "dft", "known_error": "On alloys and other crystals with few anions or none in our tests, it missed measured formation enthalpies by 0.05 eV per atom and volumes by 1.5% on average. Its competing phases and elements may have used any of our builds. Put on one zero, their energies agreed within 0.13 meV per atom in nine of ten, but about one magnetic run in fifty ended in another state."}, "notes": ["A learned potential took the relaxation's first steps, and DFT finished it. No distortion of lower symmetry was looked for, except any that an order of spins or orbitals brings, so the crystal may be unstable against one.", "The values with spin–orbit coupling rest on a further run, with no atom moved. All the others leave it out.", "The hull is built from a list of measured and predicted phases of these elements, in the same method. Most of those were relaxed by a learned potential and then loosely by DFT, which in a few left the potential's cell as it was.", "In our tests the cohesive energies of 22 transition metals missed by 0.4 eV per atom on average, and a compound carries its elements' errors in proportion.", "The states at the Fermi level are averaged over about 0.1 eV.", "A label such as La1 counts that element's sites, in the structure's order.", "The formation energy is relative to double hcp La, fcc Pd (ferromagnetic in r²SCAN, unlike the real metal; the moments lower that metal by about 10 meV per Pd atom), fcc Pt and tetragonal In.", "Our list of phases has no other structure of this formula, so none was compared."], "values": {"formation_energy_eV_per_atom": -0.904, "energy_above_hull_meV_per_atom": 18, "cohesive_energy_eV_per_atom": 4.73, "band_gap_eV": 0.0, "states_at_fermi_level_per_eV_per_atom": 0.46, "unenhanced_sommerfeld_coefficient_mJ_per_K2_per_mol_of_atoms": 1.09, "density_g_per_cm3": 9.6, "volume_Å3_per_atom": 22.08, "magnetic_order": "none", "formation_energy_with_spin_orbit_eV_per_atom": -0.895, "band_gap_with_spin_orbit_eV": 0.0, "states_at_fermi_level_with_spin_orbit_per_eV_per_atom": 0.47, "dimensions_of_bonding": 3, "is_polar": true, "nearest_neighbours_Å": {"Pd–In": 2.77, "Pt–In": 2.78, "La–Pd": 3.05}, "neighbours": {"La1": "5 Pd (1 at 3.11, 1 at 3.12 and 3 at 3.19 Å), 3 Pt at 3.11 Å and 6 In (3 at 3.54 and 3 at 3.61 Å)", "La2": "7 Pd (1 at 3.05, 3 at 3.09 and 3 at 3.16 Å), 1 Pt at 3.07 Å and 6 In (3 at 3.57 and 3 at 3.58 Å)", "Pd1": "3 In at 2.81 Å, 4 La (3 at 3.09 and 1 at 3.11 Å), 3 Pt at 3.10 Å and 1 Pd at 3.19 Å", "Pd2": "3 In at 2.78 Å, 4 Pd (3 at 3.03 and 1 at 3.19 Å) and 4 La (1 at 3.12 and 3 at 3.16 Å)", "Pd3": "3 In at 2.77 Å, 3 Pd at 3.03 Å, 4 La (1 at 3.05 and 3 at 3.19 Å) and 1 Pt at 3.30 Å", "Pt": "3 In at 2.78 Å, 4 La (1 at 3.07 and 3 at 3.11 Å) and 4 Pd (3 at 3.10 and 1 at 3.30 Å)", "In1": "3 Pt at 2.78 Å, 3 Pd at 2.81 Å and 6 La (3 at 3.54 and 3 at 3.57 Å)", "In2": "6 Pd (3 at 2.77 and 3 at 2.78 Å) and 6 La (3 at 3.58 and 3 at 3.61 Å) [distorted icosahedron]"}, "lowest_mixture_of_other_formulas": [{"formula": "LaPtIn", "space_group": "P-62m", "share_of_atoms": 0.375, "formation_energy_eV_per_atom": -1.104, "structure_is_from": "the Materials Project"}, {"formula": "LaPd3In2", "space_group": "Pnma", "share_of_atoms": 0.321, "formation_energy_eV_per_atom": -0.795, "structure_is_by_analogy": true}, {"formula": "La4Pd12In", "space_group": "Im-3m", "share_of_atoms": 0.304, "formation_energy_eV_per_atom": -0.834, "structure_is_from": "Alexandria"}], "energy_above_that_mixture_meV_per_atom": 18}, "structure": {"cell": {"a": 4.653, "c": 9.42}, "sites": [["La", "1a", 0, 0, 0], ["La", "1b", "1/3", "2/3", 0.4929], ["Pd", "1a", 0, 0, 0.3301], ["Pd", "1a", 0, 0, 0.6689], ["Pd", "1b", "1/3", "2/3", 0.8168], ["Pt", "1b", "1/3", "2/3", 0.1668], ["In", "1c", "2/3", "1/3", 0.2441], ["In", "1c", "2/3", "1/3", 0.7445]], "relaxed_in": "r²SCAN", "before_relaxation": {"source": "a calculated one from the Open Quantum Materials Database", "space_group": "P3m1", "cell": {"a": 4.685, "c": 9.381}, "sites": [["La", "1a", 0, 0, 0], ["La", "1b", "1/3", "2/3", 0.4939], ["Pd", "1a", 0, 0, 0.3321], ["Pd", "1a", 0, 0, 0.6658], ["Pd", "1b", "1/3", "2/3", 0.8231], ["Pt", "1b", "1/3", "2/3", 0.1645], ["In", "1c", "2/3", "1/3", 0.2442], ["In", "1c", "2/3", "1/3", 0.7448]]}}, "notes_on_the_results": {"notes": ["No lower state came from starting with parallel or opposed spins."]}, "run_times": {"relaxation_and_ground_state": ["The learned potential PET-MAD, first guess at the structure, which DFT may not use (8 atoms): 16 s on 4 vCPUs (AMD EPYC).", "r²SCAN single point, 8 runs (8 atoms): from 10 s (243 k-points, light settings) to 24 s (576 k-points) on 4 vCPUs (AMD EPYC), summing to 2.5 min.", "r²SCAN single point, 4 runs (16 atoms, 128 k-points, spin-polarised, light settings): 16 to 29 s each on 16 vCPUs (AMD EPYC), summing to 91 s.", "r²SCAN relaxation (8 atoms, 243 k-points, 5 steps): 14 s on 16 vCPUs (AMD EPYC).", "r²SCAN single point with band energies (8 atoms, 375 k-points, bands at 153 k-points): 11 s on 16 vCPUs (AMD EPYC).", "r²SCAN single point with density of states (8 atoms, 144 k-points, 1,152-point k-mesh for the density of states): 26 s on 4 vCPUs (AMD EPYC).", "r²SCAN+SOC single point with density of states (8 atoms, 144 k-points, 1,152-point k-mesh for the density of states): 31 s on 16 vCPUs (AMD EPYC).", "Together these used 52 vCPU-minutes."]}}